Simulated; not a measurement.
{"formula": "TlAl(BO3)2", "space_group": "R-3", "property": "electric field gradients and quadrupole couplings", "method": {"name": "r²SCAN", "program": "dft", "known_error": "In our tests on 74 crystals, 83 quadrupole couplings of various elements lay typically 10% from the measured ones, and within 25% four times in five, though small ones can be far off."}, "notes": ["The gradients are for atoms at rest. Vzz is the tensor's principal value of largest size. A coupling is the size of eQVzz/h, for the isotope's tabulated quadrupole moment Q (Stone, IAEA, INDC(NDS)-0833, 2021).", "Spin–orbit coupling is left out, which can move the gradients at and beside Tl. In our tests it moved some heavy elements' by next to nothing, and Bi's in Bi₂Se₃ by over half.", "We haven't compared a gradient at Tl with measurement, so the known error doesn't cover it.", "The remaining notes are on the crystal's structure and ground state.", "The gap in r²SCAN is typically 20 to 30% too narrow, by our tests."], "values": {"sites": {"Tl": {"Vzz_1e21_V_per_m2": -8.02, "asymmetry": 0.0}, "Al": {"Vzz_1e21_V_per_m2": -0.178, "asymmetry": 0.0, "Vzz_axis": "along c", "isotope": "27Al", "quadrupole_coupling_size_MHz": 0.63, "highest_NQR_line_MHz": 0.189}, "B": {"Vzz_1e21_V_per_m2": 2.8, "asymmetry": 0.0, "isotope": "11B", "quadrupole_coupling_size_MHz": 2.75, "highest_NQR_line_MHz": 1.38}, "O": {"Vzz_1e21_V_per_m2": -8.22, "asymmetry": 0.27, "isotope": "17O", "quadrupole_coupling_size_MHz": 5.09, "highest_NQR_line_MHz": 1.51}}}, "structure": {"cell": {"a": 4.713, "c": 14.923}, "sites": [["Tl", "3a", 0, 0, 0], ["Al", "3b", 0, 0, 0.5], ["B", "6c", 0, 0, 0.24], ["O", "18f", 0.0228, 0.3986, 0.9082]], "relaxed_in": "r²SCAN", "starting_structure": "a calculated one from the Alexandria database"}, "ground_state": {"method": "r²SCAN", "program": "dft", "energy_above_hull_meV_per_atom": 0, "magnetic_order": "none"}, "notes_on_the_results": {"notes": ["By Löwdin's projections, Al's p orbital along the axis of Vzz holds 0.42 electrons, and the two across it 0.40 each on average. These counts move charge from anions to cations, so they compare only between sites with like neighbours, and to about 0.03 electron. In our tests an imbalance of under 0.2 electron followed the gradient poorly."]}, "run_times": {"this_property": ["r²SCAN single point with electric field gradients (10 atoms, 448 k-points): 12 s on 4 vCPUs (Intel Xeon).", "r²SCAN single point (10 atoms, 448 k-points): 12 s on 4 vCPUs (Intel Xeon).", "Together these used 96 vCPU-seconds."]}}